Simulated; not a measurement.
{"material": "amorphous Hf₀.₅Sc₀.₅O₁.₅N₀.₁₇ on monolayer MoTe₂", "family": "amorphous insulators on monolayer channels", "design": {"channel": "MoTe2", "host": "Hf", "guest": "Sc", "share": 0.5, "nitrogen": 0.1}, "what": "one periodic stack of amorphous Hf₀.₅Sc₀.₅O₁.₅N₀.₁₇ and monolayer MoTe₂, with two interfaces", "formula": "Hf27Mo12Sc27H8N9O85Te24", "method": "A stack is periodic, with one perfect trigonal prismatic sheet of 12 formula units between the two faces of a film of the insulator. The film was melted and quenched alone by the learned potential PET-MAD, with every mass set to 25 u, and four hydrogens on each face, which extra anions balance (two H₂O in an oxide). Restraints kept it within 21 Å, the anions apart, and each hydrogen on an anion near its face. That potential, with D3's dispersion, laid the sheet on the film and set the stack's height. Then r²SCAN+rVV10 relaxed its atoms for up to about eight steps at Γ, and r²SCAN at one other k-point lined up the sheet and the film's middle by the potentials at their atoms. The insulator's edges are medians over 6 cells of the glass alone, which PET-MAD quenched and r²SCAN relaxed. They are from PBE0 with 1/ε∞ of exact exchange, in one snapshot of PET-MAD's zero-point and 300 K vibrations. The sheet is cut from the 2H crystal, as r²SCAN+rVV10 relaxes that. Its edges are the free sheet's in HSE06, each moved as spin–orbit coupling moves r²SCAN's. The code is our DFT code, but for the crystal, the spin–orbit shifts and the glass's ε∞, which are VASP's.", "check_against_measurements": {"summary": "This method failed its check, against 20 barriers for holes by photoemission on MoS₂ and WS₂ of one or more layers. A change of insulator was 1.31 eV off (root mean square), where 0.5 was allowed and predicting no change gives 1.28. The values were 1.0 eV off, and the worst, one each of TiO₂ and ZnO, 2.5 eV. Three changes of channel on silica were 0.95 eV off, against 0.57. Six conduction edges by internal photoemission were from 0.4 eV too low to 1.4 eV too high. These figures are from before hydrogen was tethered to the anions in the melt. The channel's gap, which the barrier for electrons subtracts, is unchecked, as are the density, the permittivity and the bonds.", "properties": {}}, "caveats": ["The barriers rest on the dipoles of the film's faces, which the potential and the assumed amount of hydrogen set, and the standard errors leave that out. The potential feels no long-range field, and nothing keeps a film unpolarised. So a stack's barriers are for the film's middle, between faces whose own can differ by 2 eV. An insulator that is grown on a sheet may meet it quite differently, and its screening of the sheet's gap isn't included.", "A stack has a gap if r²SCAN gives it over 0.3 eV at its one k-point. The others are averaged in, and the mean is unsound if they are the majority.", "By our own rule, a cell is partly crystallised if its cations' strongest Bragg peak is over half a perfect crystal's. Glassy ones have 0.15 to 0.4 of it, and some lie between.", "The hybrid's gaps of these glasses can miss those of real films by about 2 eV either way. Silica's is 9.9 eV against a measured 8.9 (Afanas'ev and Stesmans, 2000).", "The quick quench leaves defects in some films, such as molecules of water, or silicon with under four anions."], "this_stack": {"electron_barrier_ev": 2.058, "hole_barrier_ev": 1.625, "r2scan_gap_at_one_k_point_ev": 1.511}, "mean_of_all_stacks": {"electron_barrier_ev": 1.89, "hole_barrier_ev": 1.794, "percent_with_a_gap": 100.0}, "partly_crystallised": false, "strongest_bragg_peak_of_the_cations": 0.176, "closest_pair_across_without_hydrogen": {"atoms": "Te–O", "angstrom": 2.99}, "hydrogens_on_no_anion": 0, "oxygens_with_two_or_more_hydrogens": 0, "quench_ps": 14.4, "structure_from_learned_potential": {"lattice_angstrom": [[12.271, 0.0, 0.0], [-6.135, 10.627, 0.0], [0.0, 0.0, 24.261]], "sites_fractional": [["Mo", 0.1722, 0.6737, 0.0633], ["Te", 0.8392, 0.3388, 0.9881], ["Te", 0.8372, 0.3414, 0.1344], ["Mo", 0.3395, 0.0071, 0.0633], ["Te", 0.008, 0.6757, 0.9881], ["Te", 0.0034, 0.6718, 0.1363], ["Mo", 0.1742, 0.1736, 0.0648], ["Te", 0.8409, 0.8413, 0.9886], ["Te", 0.8379, 0.8377, 0.1375], ["Mo", 0.3394, 0.5079, 0.0636], ["Te", 0.0081, 0.1755, 0.9925], ["Te", 0.0058, 0.1746, 0.1381], ["Mo", 0.5064, 0.8397, 0.0637], ["Te", 0.173, 0.5082, 0.9893], ["Te", 0.1725, 0.508, 0.138], ["Mo", 0.5046, 0.3385, 0.0617], ["Te", 0.1741, 0.0087, 0.9895], ["Te", 0.1729, 0.0058, 0.1378], ["Mo", 0.6721, 0.6746, 0.0617], ["Te", 0.3373, 0.3403, 0.9896], ["Te", 0.3417, 0.3413, 0.1374], ["Mo", 0.8388, 0.0056, 0.0644], ["Te", 0.5046, 0.6735, 0.9884], ["Te", 0.5073, 0.6732, 0.1374], ["Mo", 0.6714, 0.1722, 0.0624], ["Te", 0.3401, 0.8401, 0.9896], ["Te", 0.3391, 0.8401, 0.1374], ["Mo", 0.8393, 0.5076, 0.0605], ["Te", 0.5059, 0.172, 0.9885], ["Te", 0.5054, 0.1736, 0.1366], ["Mo", 0.0064, 0.8411, 0.0632], ["Te", 0.6709, 0.5065, 0.9873], ["Te", 0.6719, 0.5055, 0.1332], ["Mo", 0.007, 0.3427, 0.0635], ["Te", 0.6728, 0.0051, 0.9893], ["Te", 0.6724, 0.0076, 0.1377], ["N", 0.4243, 0.1445, 0.704], ["Sc", 0.5293, 0.8919, 0.7045], ["O", 0.6525, 0.3877, 0.7297], ["N", 0.8837, 0.1067, 0.6436], ["Sc", 0.2703, 0.8685, 0.581], ["O", 0.1272, 0.3427, 0.6629], ["O", 0.2013, 0.3467, 0.2778], ["O", 0.1012, 0.8211, 0.7078], ["O", 0.3997, 0.5986, 0.3385], ["Hf", 0.6318, 0.4509, 0.2829], ["Hf", 0.7168, 0.2617, 0.7523], ["O", 0.871, 0.61, 0.6873], ["Sc", 0.0959, 0.4292, 0.4652], ["O", 0.6323, 0.8242, 0.299], ["Hf", 0.0371, 0.93, 0.3739], ["Hf", 0.0153, 0.4511, 0.7814], ["Hf", 0.164, 0.7051, 0.3677], ["O", 0.3617, 0.4055, 0.7278], ["Sc", 0.4696, 0.7766, 0.5877], ["O", 0.0741, 0.6893, 0.6075], ["O", 0.6157, 0.571, 0.5436], ["O", 0.1051, 0.2488, 0.4691], ["Sc", 0.2086, 0.4745, 0.3429], ["Hf", 0.5401, 0.0572, 0.4925], ["O", 0.4635, 0.6791, 0.7197], ["O", 0.043, 0.9437, 0.4545], ["O", 0.7074, 0.6122, 0.2454], ["O", 0.1143, 0.5673, 0.3129], ["N", 0.814, 0.9356, 0.5252], ["O", 0.6236, 0.2552, 0.4889], ["N", 0.2201, 0.6092, 0.419], ["O", 0.9718, 0.6117, 0.3843], ["O", 0.104, 0.1151, 0.5612], ["O", 0.0269, 0.9913, 0.6751], ["O", 0.374, 0.0853, 0.8568], ["Sc", 0.7292, 0.7409, 0.2984], ["O", 0.1459, 0.2007, 0.7888], ["O", 0.5783, 0.9241, 0.5275], ["O", 0.6448, 0.6183, 0.7622], ["Hf", 0.2502, 0.9635, 0.4592], ["O", 0.5996, 0.1731, 0.8094], ["O", 0.4386, 0.9156, 0.6308], ["O", 0.3386, 0.3075, 0.8516], ["O", 0.8797, 0.7761, 0.3485], ["Sc", 0.106, 0.8191, 0.797], ["O", 0.633, 0.8564, 0.6364], ["O", 0.897, 0.2894, 0.4791], ["O", 0.6038, 0.5098, 0.66], ["Hf", 0.7811, 0.5691, 0.7595], ["O", 0.8466, 0.4513, 0.7925], ["O", 0.883, 0.3495, 0.266], ["O", 0.8671, 0.6711, 0.4735], ["Hf", 0.9666, 0.8081, 0.6512], ["O", 0.7794, 0.2471, 0.3547], ["O", 0.484, 0.6919, 0.5186], ["O", 0.2975, 0.7244, 0.5521], ["Sc", 0.9267, 0.4412, 0.34], ["Sc", 0.1453, 0.5483, 0.5783], ["Sc", 0.5599, 0.2793, 0.4058], ["O", 0.219, 0.5158, 0.7624], ["Hf", 0.6011, 0.4029, 0.5267], ["Hf", 0.7234, 0.4415, 0.6411], ["O", 0.0715, 0.9403, 0.8556], ["O", 0.0998, 0.0903, 0.3381], ["O", 0.6618, 0.3424, 0.2356], ["Sc", 0.3002, 0.7054, 0.8001], ["O", 0.4166, 0.6563, 0.8344], ["O", 0.4405, 0.0846, 0.4196], ["Sc", 0.7664, 0.7336, 0.5187], ["O", 0.2751, 0.2106, 0.6463], ["O", 0.0762, 0.3548, 0.8342], ["O", 0.754, 0.4564, 0.3428], ["O", 0.1079, 0.6491, 0.7765], ["O", 0.7602, 0.2988, 0.6622], ["Sc", 0.6028, 0.666, 0.6732], ["Hf", 0.5815, 0.7246, 0.7971], ["O", 0.6661, 0.8812, 0.7499], ["Hf", 0.9954, 0.0601, 0.4892], ["Hf", 0.7963, 0.6038, 0.397], ["O", 0.2574, 0.1258, 0.4806], ["Sc", 0.225, 0.0331, 0.6913], ["O", 0.7993, 0.7855, 0.675], ["O", 0.5156, 0.7856, 0.4147], ["O", 0.2003, 0.9671, 0.6149], ["O", 0.2299, 0.6227, 0.6556], ["Sc", 0.6829, 0.2233, 0.2835], ["Hf", 0.702, 0.9114, 0.4553], ["O", 0.6762, 0.0677, 0.4399], ["O", 0.6098, 0.0819, 0.7097], ["Hf", 0.8604, 0.1917, 0.4092], ["Hf", 0.3614, 0.7209, 0.4716], ["Hf", 0.9331, 0.2886, 0.6662], ["Hf", 0.9804, 0.6616, 0.531], ["Hf", 0.8905, 0.882, 0.8359], ["Sc", 0.2242, 0.1059, 0.8352], ["N", 0.1881, 0.9006, 0.3801], ["N", 0.8733, 0.0334, 0.4198], ["O", 0.3382, 0.8344, 0.3288], ["O", 0.5461, 0.2184, 0.3303], ["Hf", 0.9749, 0.1772, 0.8042], ["Hf", 0.8154, 0.3214, 0.5425], ["Sc", 0.2632, 0.3866, 0.8007], ["O", 0.6981, 0.7401, 0.4419], ["O", 0.3876, 0.0435, 0.5414], ["N", 0.5479, 0.2988, 0.6107], ["Sc", 0.8276, 0.9544, 0.6985], ["O", 0.3735, 0.8866, 0.4648], ["N", 0.7888, 0.4722, 0.5606], ["O", 0.6836, 0.1456, 0.5686], ["Sc", 0.4189, 0.5162, 0.5413], ["O", 0.034, 0.5355, 0.5112], ["Hf", 0.2902, 0.3001, 0.4505], ["Sc", 0.4728, 0.7823, 0.3327], ["O", 0.2371, 0.3435, 0.3784], ["Sc", 0.0824, 0.1589, 0.6352], ["O", 0.6445, 0.4578, 0.4435], ["O", 0.9071, 0.7599, 0.5745], ["O", 0.4284, 0.5852, 0.6214], ["O", 0.0008, 0.468, 0.7009], ["O", 0.7117, 0.7829, 0.8556], ["N", 0.8888, 0.2509, 0.7562], ["O", 0.4065, 0.4889, 0.4554], ["O", 0.4394, 0.3852, 0.2794], ["Hf", 0.2697, 0.2371, 0.3212], ["O", 0.4015, 0.3344, 0.5295], ["O", 0.9044, 0.0577, 0.8705], ["O", 0.4013, 0.8695, 0.7622], ["O", 0.2344, 0.0018, 0.7747], ["O", 0.5338, 0.0323, 0.2805], ["O", 0.3886, 0.2677, 0.3901], ["Sc", 0.5263, 0.614, 0.4043], ["Hf", 0.4522, 0.3167, 0.6813], ["O", 0.3066, 0.1007, 0.2942], ["Sc", 0.4349, 0.0523, 0.7766], ["O", 0.9129, 0.9936, 0.7735], ["O", 0.1457, 0.8202, 0.5114], ["O", 0.6393, 0.588, 0.35], ["O", 0.2303, 0.7979, 0.851], ["O", 0.2278, 0.4819, 0.5291], ["Sc", 0.5458, 0.127, 0.6399], ["Sc", 0.0936, 0.6522, 0.6882], ["O", 0.02, 0.3665, 0.385], ["Sc", 0.2921, 0.1456, 0.5651], ["Hf", 0.3879, 0.0279, 0.3359], ["O", 0.9643, 0.3705, 0.591], ["Hf", 0.2973, 0.5137, 0.6866], ["Sc", 0.74, 0.0055, 0.583], ["O", 0.9056, 0.7361, 0.7995], ["H", 0.9075, 0.3994, 0.2329], ["H", 0.5144, 0.9715, 0.2516], ["H", 0.4216, 0.4532, 0.2748], ["H", 0.1563, 0.3268, 0.2435], ["H", 0.9101, 0.0831, 0.9087], ["H", 0.449, 0.1388, 0.8776], ["H", 0.4137, 0.3435, 0.8736], ["H", 0.2823, 0.8675, 0.8751]]}, "structure_after_r2scan": {"lattice_angstrom": [[12.271, 0.0, 0.0], [-6.135, 10.627, 0.0], [0.0, 0.0, 24.261]], "sites_fractional": [["Mo", 0.2305, 0.681, 0.0577], ["Te", 0.902, 0.3503, 0.9841], ["Te", 0.9016, 0.3524, 0.1287], ["Mo", 0.4012, 0.0185, 0.058], ["Te", 0.0682, 0.6852, 0.982], ["Te", 0.0666, 0.6837, 0.1324], ["Mo", 0.2332, 0.1819, 0.0602], ["Te", 0.8989, 0.8504, 0.9851], ["Te", 0.9002, 0.8499, 0.1312], ["Mo", 0.4018, 0.5217, 0.0599], ["Te", 0.0724, 0.1854, 0.9843], ["Te", 0.0683, 0.1849, 0.1338], ["Mo", 0.5681, 0.8474, 0.0588], ["Te", 0.2359, 0.5173, 0.9834], ["Te", 0.2331, 0.5178, 0.1335], ["Mo", 0.5741, 0.3501, 0.0597], ["Te", 0.2345, 0.0189, 0.9846], ["Te", 0.2341, 0.0149, 0.1334], ["Mo", 0.7297, 0.6809, 0.0581], ["Te", 0.4047, 0.3523, 0.989], ["Te", 0.4047, 0.3518, 0.133], ["Mo", 0.9029, 0.0211, 0.0585], ["Te", 0.5648, 0.6818, 0.9834], ["Te", 0.5685, 0.6843, 0.1346], ["Mo", 0.7308, 0.1817, 0.0578], ["Te", 0.4008, 0.8494, 0.9848], ["Te", 0.3996, 0.8488, 0.1316], ["Mo", 0.9024, 0.522, 0.0564], ["Te", 0.5673, 0.1839, 0.9835], ["Te", 0.567, 0.1806, 0.1335], ["Mo", 0.0691, 0.8499, 0.0576], ["Te", 0.733, 0.5169, 0.983], ["Te", 0.7385, 0.5193, 0.1326], ["Mo", 0.072, 0.3508, 0.0579], ["Te", 0.7318, 0.0156, 0.9859], ["Te", 0.734, 0.0174, 0.1328], ["N", 0.4112, 0.1414, 0.704], ["Sc", 0.5197, 0.8922, 0.705], ["O", 0.6389, 0.3858, 0.7304], ["N", 0.8727, 0.1054, 0.6447], ["Sc", 0.2568, 0.8654, 0.5817], ["O", 0.1163, 0.3435, 0.6638], ["O", 0.1817, 0.3414, 0.2793], ["O", 0.0874, 0.8185, 0.7101], ["O", 0.3829, 0.5968, 0.3387], ["Hf", 0.6108, 0.4458, 0.2834], ["Hf", 0.7065, 0.2612, 0.7522], ["O", 0.8596, 0.6071, 0.6886], ["Sc", 0.0799, 0.4256, 0.4658], ["O", 0.6181, 0.8214, 0.3032], ["Hf", 0.0165, 0.9272, 0.3757], ["Hf", 0.0038, 0.4492, 0.7833], ["Hf", 0.1458, 0.7004, 0.3684], ["O", 0.3488, 0.4041, 0.7288], ["Sc", 0.455, 0.7726, 0.5891], ["O", 0.0581, 0.6864, 0.6093], ["O", 0.6018, 0.5681, 0.5442], ["O", 0.0909, 0.2465, 0.4709], ["Sc", 0.1921, 0.4709, 0.3432], ["Hf", 0.525, 0.0535, 0.4939], ["O", 0.4528, 0.6785, 0.7213], ["O", 0.0301, 0.9424, 0.4564], ["O", 0.682, 0.6045, 0.2442], ["O", 0.0966, 0.5631, 0.3138], ["N", 0.7987, 0.9332, 0.5261], ["O", 0.6078, 0.2514, 0.4904], ["N", 0.2034, 0.6062, 0.4198], ["O", 0.9543, 0.6057, 0.3856], ["O", 0.0915, 0.1118, 0.5625], ["O", 0.0152, 0.9901, 0.6761], ["O", 0.3714, 0.0951, 0.8552], ["Sc", 0.7122, 0.7355, 0.2982], ["O", 0.1328, 0.1966, 0.7877], ["O", 0.562, 0.921, 0.5298], ["O", 0.635, 0.6184, 0.7635], ["Hf", 0.2325, 0.9597, 0.4593], ["O", 0.5913, 0.1709, 0.8095], ["O", 0.4246, 0.9115, 0.6322], ["O", 0.3164, 0.3049, 0.8555], ["O", 0.8624, 0.7709, 0.349], ["Sc", 0.0958, 0.8178, 0.7986], ["O", 0.6199, 0.853, 0.6372], ["O", 0.8813, 0.2845, 0.4803], ["O", 0.5923, 0.5096, 0.6611], ["Hf", 0.7704, 0.5674, 0.7609], ["O", 0.8353, 0.4496, 0.7928], ["O", 0.8601, 0.3423, 0.2664], ["O", 0.8529, 0.6676, 0.4736], ["Hf", 0.9589, 0.8078, 0.6506], ["O", 0.7601, 0.2442, 0.357], ["O", 0.4705, 0.6904, 0.5197], ["O", 0.2821, 0.7204, 0.5537], ["Sc", 0.9086, 0.4368, 0.3404], ["Sc", 0.1302, 0.5437, 0.5798], ["Sc", 0.5439, 0.2746, 0.4073], ["O", 0.2092, 0.5167, 0.7644], ["Hf", 0.588, 0.4005, 0.5273], ["Hf", 0.7132, 0.442, 0.6422], ["O", 0.0658, 0.9415, 0.8564], ["O", 0.0822, 0.0874, 0.3402], ["O", 0.6402, 0.3375, 0.2359], ["Sc", 0.2916, 0.7071, 0.8024], ["O", 0.4106, 0.6627, 0.8364], ["O", 0.4232, 0.0798, 0.4209], ["Sc", 0.7524, 0.7305, 0.5191], ["O", 0.263, 0.208, 0.6475], ["O", 0.065, 0.3508, 0.8344], ["O", 0.738, 0.454, 0.3417], ["O", 0.0967, 0.6477, 0.7792], ["O", 0.7531, 0.3025, 0.6632], ["Sc", 0.5933, 0.6661, 0.6745], ["Hf", 0.5733, 0.7259, 0.7982], ["O", 0.6573, 0.8806, 0.7499], ["Hf", 0.9811, 0.0581, 0.4906], ["Hf", 0.7797, 0.5997, 0.3972], ["O", 0.245, 0.1238, 0.4823], ["Sc", 0.2106, 0.0308, 0.6927], ["O", 0.7899, 0.7832, 0.6751], ["O", 0.4979, 0.7817, 0.416], ["O", 0.1802, 0.9579, 0.6169], ["O", 0.2168, 0.6208, 0.6569], ["Sc", 0.6636, 0.2205, 0.2847], ["Hf", 0.6862, 0.907, 0.4563], ["O", 0.6601, 0.0636, 0.4414], ["O", 0.5978, 0.0817, 0.7089], ["Hf", 0.844, 0.1879, 0.4098], ["Hf", 0.3453, 0.7172, 0.4731], ["Hf", 0.9233, 0.2878, 0.6677], ["Hf", 0.9653, 0.6586, 0.5318], ["Hf", 0.883, 0.8805, 0.8383], ["Sc", 0.215, 0.1062, 0.8353], ["N", 0.1704, 0.899, 0.3807], ["N", 0.8586, 0.0288, 0.4207], ["O", 0.3202, 0.8311, 0.3304], ["O", 0.5274, 0.2169, 0.3315], ["Hf", 0.962, 0.1724, 0.8055], ["Hf", 0.8024, 0.3184, 0.5441], ["Sc", 0.2475, 0.383, 0.8012], ["O", 0.6816, 0.7363, 0.4426], ["O", 0.3773, 0.0436, 0.5465], ["N", 0.5352, 0.2972, 0.6121], ["Sc", 0.8203, 0.9521, 0.6994], ["O", 0.3565, 0.883, 0.468], ["N", 0.7748, 0.4696, 0.5612], ["O", 0.6697, 0.1436, 0.5701], ["Sc", 0.4066, 0.5144, 0.5422], ["O", 0.018, 0.5309, 0.5127], ["Hf", 0.2763, 0.2982, 0.452], ["Sc", 0.4564, 0.781, 0.3337], ["O", 0.2229, 0.343, 0.3804], ["Sc", 0.0717, 0.1586, 0.6362], ["O", 0.6291, 0.4537, 0.4438], ["O", 0.8927, 0.7572, 0.5747], ["O", 0.4161, 0.5845, 0.6226], ["O", 0.9914, 0.4672, 0.7031], ["O", 0.7037, 0.7875, 0.8568], ["N", 0.8779, 0.2488, 0.7575], ["O", 0.3923, 0.4879, 0.4565], ["O", 0.4189, 0.3826, 0.2817], ["Hf", 0.2523, 0.2342, 0.3229], ["O", 0.388, 0.3323, 0.5307], ["O", 0.8992, 0.058, 0.8734], ["O", 0.3903, 0.8683, 0.762], ["O", 0.2253, 0.0001, 0.7753], ["O", 0.5162, 0.0292, 0.2823], ["O", 0.371, 0.2625, 0.3917], ["Sc", 0.5091, 0.6113, 0.4037], ["Hf", 0.4417, 0.3154, 0.6823], ["O", 0.289, 0.0984, 0.295], ["Sc", 0.4247, 0.0509, 0.7762], ["O", 0.9041, 0.9894, 0.775], ["O", 0.1311, 0.8171, 0.5127], ["O", 0.6227, 0.5848, 0.3504], ["O", 0.2268, 0.8052, 0.8522], ["O", 0.2146, 0.4813, 0.5294], ["Sc", 0.5282, 0.1219, 0.6389], ["Sc", 0.0819, 0.6508, 0.69], ["O", 0.0029, 0.3622, 0.3857], ["Sc", 0.2799, 0.1442, 0.5662], ["Hf", 0.3688, 0.0249, 0.3368], ["O", 0.9516, 0.3679, 0.5921], ["Hf", 0.2878, 0.5152, 0.6885], ["Sc", 0.7248, 0.0029, 0.5845], ["O", 0.8953, 0.7331, 0.8018], ["H", 0.8826, 0.3887, 0.2323], ["H", 0.4939, 0.9695, 0.2527], ["H", 0.4014, 0.4512, 0.2778], ["H", 0.1309, 0.317, 0.2465], ["H", 0.8392, 0.0508, 0.9015], ["H", 0.4514, 0.1528, 0.8718], ["H", 0.3821, 0.3407, 0.8828], ["H", 0.2811, 0.8797, 0.8734]]}, "definitions": "The barrier for holes is the channel's valence edge less the insulator's, and that for electrons is the insulator's conduction edge less the channel's. By our own rule, the glass's valence edge passes over one filled level for every 20 anions, which in oxides usually puts it 0.2 to 0.7 eV under the highest, and with nitrogen can put it further. Its conduction edge passes over up to as many empty levels that are spread over fewer than ten atoms.", "run_times": ["r²SCAN and HSE06 on the channel in our DFT code, 2 runs (3 to 12 atoms): 17 to 235 s each on 16 vCPUs (AMD EPYC, Intel Xeon).", "melt, quench and vibrations of the glass with PET-MAD, 6 runs (101 atoms): 1,598 to 2,360 s each on 4 vCPUs (AMD EPYC).", "r²SCAN relaxation of the glass in our DFT code, 6 runs (101 atoms): 128 to 354 s each on 16 vCPUs (AMD EPYC, Intel Xeon).", "levels of the glass in our DFT code, once with HSE06 and twice with dielectric-dependent PBE0, 6 runs (101 atoms): 364 to 923 s each on 16 vCPUs (AMD EPYC, Intel Xeon).", "melt and quench of the film with PET-MAD, 16 runs (156 atoms): 2,751 to 3,419 s each on 4 vCPUs (AMD EPYC).", "relaxation of the sheet on the film with PET-MAD and D3, 16 runs (192 atoms): 539 to 906 s each on 4 vCPUs (AMD EPYC).", "r²SCAN+rVV10 relaxation of the stack in our DFT code, 16 runs (192 atoms): 168 to 335 s each on 16 vCPUs (AMD EPYC, Intel Xeon)."]}